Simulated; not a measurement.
{"series": "Pt adatoms on Ti(0001), under strain", "what_changes": "the biaxial strain", "about": "These values are gathered from the members' own records, and the series may have further members that aren't given here. A pair of members is compared in the methods that have both. The methods disagree on it if two put it in opposite orders, each by more than any stated margin, and it's otherwise too close to tell if one is within that margin. Signs are counted likewise. A percentage is null where the mean size is within the margin. Agreement between methods doesn't show that they're right.", "quantities": [{"quantity": "barrier for hopping, in the easiest direction, in eV", "methods_and_checks": [{"for": ["3% of biaxial compression", "1.5% of biaxial compression", "1.5% of biaxial tension", "3% of biaxial tension"], "about": "Plane-wave PAW in the DFT code. Sites and paths were searched on a learned potential that was corrected to each member's first method, and were converged in every semilocal one, while any hybrid's values are single points. A barrier for hopping is the highest saddle on the lowest route that was found from the adatom's lowest site to a copy of it, less that site's energy. On flat faces, mostly of metals, r²SCAN+rVV10's barriers have a median error of 26% against 87 measurements, which misses our mark of 20%. No strained, capped, alloyed or partly covered metal was among them."}, {"for": ["no strain"], "about": "Plane-wave PAW in the DFT code. Sites and paths were searched on a learned potential that was corrected to each member's first method, and were converged in every semilocal one, while any hybrid's values are single points. A barrier for hopping is the highest saddle on the lowest route that was found from the adatom's lowest site to a copy of it, less that site's energy. On flat faces, mostly of metals, r²SCAN+rVV10's barriers have a median error of 26% against 87 measurements, which misses our mark of 20%."}], "members": [{"member": "3% of biaxial compression", "note": "Its own record lists a doubt.", "PBEsol": 0.271, "r²SCAN+rVV10": 0.229, "RPBE": 0.228}, {"member": "1.5% of biaxial compression", "note": "Its own record lists a doubt.", "PBEsol": 0.274, "r²SCAN+rVV10": 0.188, "RPBE": 0.236}, {"member": "no strain", "note": "Its own record lists a doubt.", "PBEsol": 0.273, "r²SCAN+rVV10": 0.186, "RPBE": 0.239}, {"member": "1.5% of biaxial tension", "PBEsol": 0.266, "r²SCAN+rVV10": 0.192, "RPBE": 0.238}, {"member": "3% of biaxial tension", "PBEsol": 0.281, "r²SCAN+rVV10": 0.196, "RPBE": 0.233}], "agreement": {"margin": 0.02, "all methods": {"on_each_member's_sign": {"agree": 5, "disagree": 0}, "on_each_pair's_order": {"agree": 0, "disagree": 0, "too_close_to_tell": 10}}, "r²SCAN+rVV10 against PBEsol": {"on_each_member's_sign": {"agree": 5, "disagree": 0}, "on_each_pair's_order": {"agree": 0, "disagree": 0, "too_close_to_tell": 10}, "mean_difference": -0.0748, "mean_absolute_difference_as_percent_of_the_mean_size": 27.4, "mean_absolute_difference_in_changes_between_members_as_percent_of_their_mean_size": null}, "RPBE against PBEsol": {"on_each_member's_sign": {"agree": 5, "disagree": 0}, "on_each_pair's_order": {"agree": 0, "disagree": 0, "too_close_to_tell": 10}, "mean_difference": -0.0382, "mean_absolute_difference_as_percent_of_the_mean_size": 14.0, "mean_absolute_difference_in_changes_between_members_as_percent_of_their_mean_size": null}}}, {"quantity": "adsorption energy, in eV", "methods_and_checks": ["Plane-wave PAW in the DFT code. Sites and paths were searched on a learned potential that was corrected to each member's first method, and were converged in every semilocal one, while any hybrid's values are single points. An adsorption energy is from the clean slab and the free atom, and is negative where the atom binds. Against 26 measured adsorption energies of metal atoms, nearly all on metals, r²SCAN+rVV10's median error is 26% (0.53 eV; always guessing the measured median gives 15%), and it binds too strongly in 21. That misses our mark of 10%."], "members": [{"member": "3% of biaxial compression", "note": "Its own record lists a doubt.", "PBEsol": -7.947, "r²SCAN+rVV10": -7.291, "RPBE": -6.577}, {"member": "1.5% of biaxial compression", "note": "Its own record lists a doubt.", "PBEsol": -7.925, "r²SCAN+rVV10": -7.201, "RPBE": -6.577}, {"member": "no strain", "note": "Its own record lists a doubt.", "PBEsol": -7.909, "r²SCAN+rVV10": -7.199, "RPBE": -6.574}, {"member": "1.5% of biaxial tension", "PBEsol": -7.9, "r²SCAN+rVV10": -7.203, "RPBE": -6.559}, {"member": "3% of biaxial tension", "PBEsol": -7.906, "r²SCAN+rVV10": -7.212, "RPBE": -6.548}], "agreement": {"margin": 0.02, "all methods": {"on_each_member's_sign": {"agree": 5, "disagree": 0}, "on_each_pair's_order": {"agree": 1, "disagree": 0, "too_close_to_tell": 9}}, "r²SCAN+rVV10 against PBEsol": {"on_each_member's_sign": {"agree": 5, "disagree": 0}, "on_each_pair's_order": {"agree": 4, "disagree": 0, "too_close_to_tell": 6}, "mean_difference": 0.696, "mean_absolute_difference_as_percent_of_the_mean_size": 8.8, "mean_absolute_difference_in_changes_between_members_as_percent_of_their_mean_size": 134.5}, "RPBE against PBEsol": {"on_each_member's_sign": {"agree": 5, "disagree": 0}, "on_each_pair's_order": {"agree": 1, "disagree": 0, "too_close_to_tell": 9}, "mean_difference": 1.35, "mean_absolute_difference_as_percent_of_the_mean_size": 17.1, "mean_absolute_difference_in_changes_between_members_as_percent_of_their_mean_size": 77.0}}}]}